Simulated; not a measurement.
{"formula": "Cs2KBi2Cl9", "space_group": "P321", "property": "spin–orbit splittings at the band edges", "method": {"name": "r²SCAN with spin–orbit coupling", "program": "dft", "known_error": "In our tests on 11 semiconductors with no atom heavier than tellurium, r²SCAN's split-off energies were typically 5% under the measured ones (in Carrier and Wei, arXiv:cond-mat/0403409), while its gaps are usually too narrow, and its spin splittings have had only one test against measurement (Sakano et al., arXiv:1205.3005)."}, "notes": ["The bands, and so the gap, were made self-consistent with spin–orbit coupling, with no atom moved.", "Coordinates of k are in the reciprocal axes of the conventional cell.", "The remaining notes are on the crystal's structure and ground state.", "Without spin–orbit coupling, the gap in r²SCAN+rVV10 of a compound of Pb, Bi or Po can be far wider than the real one, as it is in PbTe and Bi₂Te₃.", "With spin–orbit coupling a gap in r²SCAN+rVV10 is usually too narrow, so it needn't be nearer the real one than the gap without."], "structure": {"cell": {"a": 7.504, "c": 9.363}, "sites": [["Cs", "2d", "1/3", "2/3", 0.3421], ["K", "1a", 0, 0, 0], ["Bi", "2d", "1/3", "2/3", 0.8132], ["Cl", "3e", 0.423, 0, 0], ["Cl", "6g", 0.1456, 0.8123, 0.6642]], "relaxed_in": "r²SCAN+rVV10", "starting_structure": "a calculated one, made by putting other elements into a structure from the Materials Project or the Crystallography Open Database and relaxing it with the learned potential PET-OMat"}, "values": {"r²SCAN_gap_without_the_coupling_eV": 3.65, "r²SCAN_gap_with_the_coupling_eV": 2.52, "valence_top_at": "near k = (0.08, 0, 0)", "conduction_bottom_at": "near k = (0.04, 0, 0.5)", "valence_spin_splitting_meV": 4, "valence_spin_splitting_coefficient_α_eV_Å": "under 0.05", "conduction_spin_splitting_meV": 26, "conduction_spin_splitting_coefficient_α_eV_Å": 0.33}, "ground_state": {"method": "r²SCAN+rVV10", "program": "dft", "energy_above_hull_meV_per_atom": 28, "magnetic_order": "none"}, "notes_on_the_results": {"notes": ["Without the coupling, neither edge is a threefold level that lies clear of the other bands, so no split-off energy is given.", "Spins at the valence edge: the band's two branches lie 3.7 meV apart. The edge lies 0.081 Å⁻¹ from Γ, where time reversal makes them meet, and 2.1 meV higher than the band there. Near Γ they have no splitting that is linear in k, or one with a coefficient under 0.05 eV Å. The fit gives about 0.027, which is too small to be resolved here.", "Spins at the conduction edge: the band's two branches lie 26 meV apart. The edge lies 0.040 Å⁻¹ from A, where time reversal makes them meet, and 7.0 meV lower than the band there. Near A they part by 2αk, with a linear coefficient α of 0.33 eV Å across [0 0 1] and 0.09 along it. The spins point towards the point or away from it, in a radial pattern, one way where k lies along [0 0 1] and the other way where it lies across that. Their component along any one axis makes up at most 47% of their squared length, with each direction of k weighted by its splitting squared. Rashba's pattern makes up 0% of the spins' squared length, with the same weights."]}, "run_times": {"this_property": ["r²SCAN single point, 2 runs (14 atoms): 13 s (18 k-points) and 40 s (100 k-points) on 4 vCPUs (Intel Xeon).", "r²SCAN single point with band energies, 2 runs (14 atoms, 18 k-points): 17 s (bands at 14 k-points) and 39 s (bands at 24 k-points) on 4 vCPUs (Intel Xeon).", "r²SCAN+SOC single point with band energies (14 atoms, 18 k-points, with a search for the band edges over many further k-points): 24 s on 16 vCPUs (AMD EPYC).", "Together these used 14 vCPU-minutes."]}}